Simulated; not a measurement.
{"formula": "Cs2NaCrCl6", "space_group": "P-3m1", "property": "band gap", "method": {"name": "HSE06, without phonons or spin–orbit coupling", "program": "dft", "known_error": "In our tests on 44 magnetic insulators of 3d metals, HSE06 missed the measured gap, mostly an edge of absorption, by 0.7 eV on average, and was usually too wide."}, "notes": ["Whether the gap is direct is judged in the zone of the magnetic cell, which is twice as large as the crystal's primitive cell and folds its bands.", "Excitations within a partly filled d shell can absorb light far below this gap.", "The remaining notes are on the crystal's structure and ground state.", "r²SCAN+U+rVV10 can choose the wrong magnetic order, or give one to a crystal that really has none."], "structure": {"cell": {"a": 7.132, "c": 6.377}, "sites": [["Cs", "2d", "1/3", "2/3", 0.257], ["Na", "1a", 0, 0, 0], ["Cr", "1b", 0, 0, 0.5], ["Cl", "6i", 0.158, 0.842, 0.7127]], "relaxed_in": "r²SCAN+U+rVV10 (U = 1 eV on Cr)", "starting_structure": "a calculated one from the Alexandria database"}, "values": {"band_gap_eV": 4.2, "gap_type": "indirect", "least_direct_gap_eV": 4.27, "sizes_of_the_largest_moments_within_atomic_spheres_μB": {"Cr": 2.78}}, "ground_state": {"method": "r²SCAN+U+rVV10", "program": "dft", "energy_above_hull_meV_per_atom": 15, "band_gap_eV": 3.09, "magnetic_order": "antiferromagnetic"}, "notes_on_the_results": {"notes": ["The remaining notes are on the crystal's structure and ground state.", "The crystal lies 15 meV per atom above another structure of this formula, one from the Materials Project in space group Fm-3m."]}, "run_times": {"this_property": ["HSE06 single point with band energies (20 atoms, 16 k-points, bands at 6 k-points, spin-polarised): 3.3 min on 16 vCPUs (Intel Xeon)."]}}